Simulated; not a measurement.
{"formula": "Pd5Al2Ge", "space_group": "Pbam", "property": "optical response and colour of a metal", "method": {"name": "r²SCAN", "program": "dft", "known_error": "In our tests on 21 metals, its reflectance near 633 nm missed the measured one by 4 percentage points in the median, but by 19 to 28 in copper, TiN and AuAl₂, and in an earlier test by 38 in VN."}, "notes": ["The spectrum is that of independent particles, without local fields or spin–orbit coupling. The free electrons' damping isn't calculated, but taken as 0.1 eV. The transitions between bands are smeared by 0.1 eV, and their lifetimes, which would smooth peaks and dips, are left out.", "A reflectance is a flat surface's at normal incidence, and the colour is that of its mirror reflection in daylight. They and ε are means over polarisations. The film is free-standing and has that mean ε, and the sunlight is AM1.5G. The sphere is far smaller than the wavelength, and a value for a range is a mean over photon energy.", "The lowest plasmon is taken as the first energy at which ε₁ rises through zero with an ε₂ under 2, or under 5 if that zero is sharp. The strongest peak of energy loss can lie far higher. Over 8 eV ε₁ often grazes zero, so the plasmon can be many eV wide, and another zero could have counted. Its energy hasn't been tested against measurement."], "structure": {"cell": {"a": 5.458, "b": 10.436, "c": 4.089}, "sites": [["Pd", "2a", 0, 0, 0], ["Pd", "4g", 0.1154, 0.2723, 0], ["Pd", "4h", 0.1809, 0.6024, 0.5], ["Al", "4h", 0.1367, 0.851, 0.5], ["Ge", "2c", 0, 0.5, 0]], "relaxed_in": "r²SCAN", "starting_structure": "a calculated one from the Alexandria database"}, "values": {"unscreened_plasma_energy_of_free_electrons_eV": 4.45, "least_unscreened_plasma_energy_over_polarisations_eV": 3.93, "polarisation_of_plasmon_and_onset": "along c", "lowest_plasmon_eV": 18.7, "interband_onset_eV": null, "reflectance_percent": {"450 nm": 48, "550 nm": 54, "633 nm": 56, "650 nm": 56}, "permittivity_at_633_nm": {"ε1": -3.8, "ε2": 15}, "interband_ε2": {"0.5 eV": 100, "0.75 eV": 55, "1 eV": 37, "1.25 eV": 20, "1.5 eV": 14, "2 eV": 15, "3 eV": 9.2, "5 eV": 6.8}, "plasmonic_quality_−ε1/ε2_at_633_nm": 0.25, "colour_CIELAB": {"L*": 78, "a*": -1, "b*": 6, "C*": 6}, "sunlight_absorbed_by_an_opaque_piece_percent": 37, "daylight_through_a_10_nm_film_percent": 31, "width_of_hyperbolic_range_eV": 0.0, "absorption_of_a_small_sphere_in_water_um2_per_um3": {"400 to 700 nm": 22, "700 to 1350 nm": 6.1}, "mean_interband_ε2_from_800_to_2500_nm": 39}, "ground_state": {"method": "r²SCAN", "program": "dft", "energy_above_hull_meV_per_atom": 42, "magnetic_order": "none"}, "notes_on_the_results": {"notes": ["The free electrons' plasma energy is 4.45 eV (4.2 along a, 3.9 along b and 5.1 along c). The plasmon is given for light polarised along c, where the crystal conducts best. That polarisation's ε₁ first rises through zero at 3.28 eV, but with an ε₂ of 8.1 that is too damped to count as a plasmon. The lowest zero that is sharp, or has little loss, is the plasmon at 18.70 eV.", "For light polarised along c, the ε₂ of the transitions between bands is already over 1 at 0.3 eV, the lowest energy that is looked at, so no onset is given. A clear window, in which it stays under 1 just above the plasmon, is looked for only where the plasmon lies under 5 eV.", "At 633 nm, by axis, ε is 0.82 + 18i along a, −7.2 + 16i along b and −5.1 + 12i along c. Depending on the polarisation, it reflects 51% along a, 61% along b and 56% along c, a contrast of 10 points.", "The absorption of a small sphere of it in water has no strong, clear peak between 0.5 and 5 eV, but rises to 50 μm² per μm³ by 5 eV. The sphere's plasmon needs ε₁ near −3.5 and a small ε₂.", "From 3.28 eV to 4.03 eV, ε₁ is negative for one polarisation and positive for another, and that is the widest of several such stretches. But to count as hyperbolic it has to be larger in size than ε₂ in both, and no such range is 0.05 eV wide. Within that stretch it comes nearest at 3.74 eV, where ε is −0.31 + 6.9i along a, 0.05 + 7.8i along b and 0.31 + 7.3i along c."]}, "run_times": {"this_property": ["r²SCAN single point with independent-particle optics (16 atoms, 252 k-points, 126-point k-mesh for the optics, 234 bands, k·p interpolation between the k-points): 3.6 min on 4 vCPUs (AMD EPYC)."]}}